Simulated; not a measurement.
{"formula": "TiNbMnRu", "space_group": "P4mm", "property": "electric field gradients and quadrupole couplings", "method": {"name": "r²SCAN", "program": "dft", "known_error": "In our tests on 74 crystals, 83 quadrupole couplings of various elements lay typically 10% from the measured ones, and within 25% four times in five, though small ones can be far off."}, "notes": ["The gradients are for atoms at rest. Vzz is the tensor's principal value of largest size. A coupling is the size of eQVzz/h, for the isotope's tabulated quadrupole moment Q (Stone, IAEA, INDC(NDS)-0833, 2021)."], "caution": "Some of these results are doubtful; see the notes after them.", "values": {"sites": {"Ti": {"Vzz_1e21_V_per_m2": -0.45, "asymmetry": 0.0, "isotope": "49Ti", "quadrupole_coupling_size_MHz": 2.69, "highest_NQR_line_MHz": 0.576}, "Nb": {"Vzz_1e21_V_per_m2": 0.68, "asymmetry": 0.0, "Vzz_axis": "along c", "isotope": "93Nb", "quadrupole_coupling_size_MHz": 5.23, "highest_NQR_line_MHz": 0.872}, "Mn": {"Vzz_1e21_V_per_m2": 0.27, "asymmetry": 0.0, "isotope": "55Mn", "quadrupole_coupling_size_MHz": 2.16, "highest_NQR_line_MHz": 0.647}, "Ru": {"Vzz_1e21_V_per_m2": -0.31, "asymmetry": 0.0, "isotope": "101Ru", "quadrupole_coupling_size_MHz": 3.47, "highest_NQR_line_MHz": 1.04}}}, "structure": {"cell": {"a": 3.062, "c": 6.126}, "sites": [["Ti", "1a", 0, 0, 0], ["Nb", "1a", 0, 0, 0.4813], ["Mn", "1b", 0.5, 0.5, 0.241], ["Ru", "1b", 0.5, 0.5, 0.7477]], "relaxed_in": "r²SCAN", "starting_structure": "a calculated one from the Alexandria database"}, "ground_state": {"method": "r²SCAN", "program": "dft", "energy_above_hull_meV_per_atom": 70, "magnetic_order": "none"}, "notes_on_the_results": {"notes": ["By Löwdin's projections, Nb's d orbitals hold 4.28 electrons, and dxy + dx²−y² − (dxz + dyz)/2 − dz² is +0.02, with z along the axis of Vzz. These counts move charge from anions to cations, so they compare only between sites with like neighbours, and to about 0.03 electron. A positive imbalance makes Vzz more positive, but uneven p orbitals, which aren't counted, often outweigh it.", "At Ti, Mn and Ru, a coarser mesh of k-points may change the gradient by up to a quarter, or by 0.04 × 10²¹ V/m² where it is small."]}, "run_times": {"this_property": ["r²SCAN single point with electric field gradients (4 atoms, 16,848 k-points): 30 s on 16 vCPUs (AMD EPYC).", "r²SCAN single point with electric field gradients (4 atoms, 6,498 k-points): 47 s on 4 vCPUs (AMD EPYC).", "r²SCAN single point (4 atoms, 3,584 k-points): 27 s on 4 vCPUs (AMD EPYC).", "Together these used 13 vCPU-minutes."]}}